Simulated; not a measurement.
{"formula": "Mg3Si4O10(OH)2", "space_group": "P-1", "property": "one free layer's structure and bands, and the energy to peel it off the crystal", "method": {"name": "r²SCAN+rVV10, with HSE06 for the gap that is marked so", "program": "dft", "known_error": "In our tests its exfoliation energies lay within the wide scatter of measurements for three crystals and 35% under the one measurement for a fourth, the gaps of 11 monolayers were on average a fifth narrower than tunnelling spectra give on a substrate (which itself narrows them), and the ionisation energies of three dichalcogenides were within 0.15 eV of the usual values on a substrate, so that with the narrow gaps their affinities came out 0.4 to 0.6 eV too large, while wide-gap BN's ionisation energy was 1.5 eV too small. Those tests were all without HSE06."}, "notes": ["The layer's values leave out spin–orbit coupling.", "The shortest contact between the crystal's layers is O–O.", "The layer was relaxed with about 14 Å of vacuum between its images, keeping its symmetry, and wasn't tested for distortions or unstable vibrations. Its cell is converged to about 0.3% by its stress, with any steps made between relaxations in fixed cells.", "The space group and the ground state are the bulk crystal's, as are the sizes of the errors in the later notes, though their warnings about the method hold for the layer too.", "The remaining notes are on the crystal's structure and ground state.", "The gap in r²SCAN+rVV10 is typically 20 to 30% too narrow, by our tests."], "caution": "Some of these results are doubtful; see the notes after them.", "structure": {"free_layer": {"layer_group_in_its_standard_setting": "c2/m11", "cell": {"a": 5.286, "b": 5.286, "gamma": 120.0}, "columns": ["element", "x", "y", "height_Å"], "atoms": [["Mg", 0.0, 0.0, 0.0], ["Mg", 0.3332, 0.6665, 0.0], ["Mg", 0.6668, 0.3335, 0.0], ["H", 0.3326, 0.0, -2.015], ["H", 0.6674, 0.0, 2.015], ["Si", 0.0001, 0.3334, -2.714], ["Si", 0.6668, 0.6666, -2.714], ["Si", 0.3332, 0.3334, 2.714], ["Si", 0.9999, 0.6666, 2.714], ["O", 0.3335, 0.5141, -3.263], ["O", 0.8194, 0.4859, -3.263], ["O", 0.8477, 0.0, -3.262], ["O", 0.0001, 0.3334, -1.091], ["O", 0.6667, 0.6666, -1.091], ["O", 0.3334, 0.0, -1.054], ["O", 0.6666, 0.0, 1.054], ["O", 0.3333, 0.3334, 1.091], ["O", 0.9999, 0.6666, 1.091], ["O", 0.1523, 0.0, 3.262], ["O", 0.1807, 0.5141, 3.263], ["O", 0.6665, 0.4859, 3.263]], "relaxed_in": "r²SCAN+rVV10"}, "bulk_crystal": {"cell": {"a": 5.274, "b": 5.273, "c": 9.343, "alpha": 84.03, "beta": 79.78, "gamma": 60.15}, "sites": [["Mg", "1a", 0, 0, 0], ["Mg", "2i", 0.3334, 0.3334, 0.9998], ["H", "2i", 0.0649, 0.3403, 0.7808], ["Si", "2i", 0.2464, 0.9888, 0.2952], ["Si", "2i", 0.4206, 0.6781, 0.7048], ["O", "2i", 0.0335, 0.3379, 0.8854], ["O", "2i", 0.1044, 0.8795, 0.6466], ["O", "2i", 0.2987, 0.9958, 0.1188], ["O", "2i", 0.3689, 0.6717, 0.8812], ["O", "2i", 0.3633, 0.1849, 0.3555], ["O", "2i", 0.4282, 0.6532, 0.3535]], "relaxed_in": "r²SCAN+rVV10", "starting_structure": "a measured one from the Crystallography Open Database"}}, "values": {"exfoliation_energy_meV_per_Å2": 15.7, "exfoliation_energy_meV_per_atom": 18, "layer_band_gap_eV": 6.28, "layer_gap_is_direct": true, "layer_valence_top_at": "Γ", "layer_conduction_bottom_at": "Γ", "layer_band_gap_hse06_eV": 7.4, "layer_ionisation_energy_eV": 8.47, "layer_electron_affinity_eV": 2.19, "layer_magnetic_order": "none", "layer_thickness_between_outermost_nuclei_Å": 6.53, "layer_strain_when_freed_percent": {"least": 0.0, "greatest": 0.3}, "layer_spacing_in_the_crystal_Å": 9.19, "shortest_contact_between_layers_Å": 2.97}, "ground_state": {"method": "r²SCAN+rVV10", "program": "dft", "energy_above_hull_meV_per_atom": 0, "magnetic_order": "none"}, "notes_on_the_results": {"notes": ["Where the edges lie is less sure than the gap, since other valleys may come close.", "In HSE06, by the DFT code, at the same positions and without spin–orbit coupling, the layer's gap is 7.40 eV, direct or nearly so. The crystal's gap in HSE06 is 7.30 eV."]}, "run_times": {"this_property": ["r²SCAN+rVV10 single point, 7 runs (21 atoms): from 6 s to 12 s (both of those: 75 k-points) on 16 vCPUs (AMD EPYC), summing to 60 s.", "r²SCAN+rVV10 single point (21 atoms, 25 k-points, cell with vacuum): 10 s on 4 vCPUs (AMD EPYC).", "r²SCAN+rVV10 relaxation in a fixed cell, 5 runs (21 atoms): from 9 s to 12 s (both of those: 25 k-points, cell with vacuum, 6 steps) on 16 vCPUs (AMD EPYC), summing to 53 s.", "r²SCAN+rVV10 single point with band energies, 2 runs (21 atoms, 25 k-points, cell with vacuum): 8 s (bands at 10 k-points) and 14 s (bands at 55 k-points) on 16 vCPUs (AMD EPYC).", "HSE06 single point with band energies, 2 runs (21 atoms, bands at 1 k-point): 18 s (30 k-points) and 20 s (12 k-points, cell with vacuum) on 16 vCPUs (AMD EPYC).", "Together these used 47 vCPU-minutes."]}}